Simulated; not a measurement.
{"formula": "ZnMn11O16", "space_group": "C222", "property": "orbital make-up of the electronic states", "method": {"name": "r²SCAN+U (U = 1.7 eV on Mn), with Löwdin's projections of the states", "program": "our DFT code", "known_error": "In our tests on eleven compounds of Cr to Ni, VASP's U, which acts on other orbitals than our DFT code's, gave the d states 1 to 9 points more of the valence edge, in one made the lowest empty state another band's, and moved the d states' centre up by up to 0.4 eV and the anion's p down by up to 0.6 in the five where those were compared, while another choice of orbitals often changes a share by 10 to 60% of itself."}, "notes": ["Our DFT code projects the states on free atoms' orbitals, made orthogonal by Löwdin's method, and our own script averages over energy, so counts and shares are approximate.", "A shell's centre is the mean energy of the middle 80% of its filled states, over all its element's atoms, and its marks are the means around their 10% and 90% points. Its count includes its share of the bonds, so a formally empty shell has one too.", "What a shell has below the lowest energy that is counted, as in the 2s bands of N, O and F, is left out, so its count can be short.", "In our tests against measurement (in arXiv:1505.05245 and arXiv:2007.11150), r²SCAN put the d states of Zn and Cd 1.6 to 3.2 eV too high.", "Energies are from the valence-band top, and states are counted down to −12 eV, or −17 for Zn 3d. A shell may have gaps between its marks, so its centre is a mean and needn't be a level. Weight in a distant band can pull a mark far out, and the centre too.", "The U lowers the filled states of the shell that it acts on and raises the empty ones, so these figures depend on its size.", "The shares of the highest filled and the lowest empty state are means over any states that are degenerate with them. Those within 0.3 eV can differ, since a flatter band nearby can outweigh that state.", "The rest of the states lies in shells that aren't named, such as most elements' outer s, or in no orbital, as between the atoms. Most metals' empty p shells aren't projected on, so their neighbours' counts and shares take in part of that weight.", "The remaining notes are on the crystal's structure and ground state.", "In our tests on oxides, the gap in r²SCAN with a U missed measured ones by 0.5 eV on average, and was about as often too wide as too narrow.", "r²SCAN+U can choose the wrong magnetic order, or give one to a crystal that really has none."], "caution": "The crystal's structure or ground state is in some doubt; see the notes after the results.", "structure": {"cell": {"a": 8.116, "b": 9.427, "c": 8.193}, "sites": [["Zn", "2a", 0, 0, 0], ["Mn", "2c", 0.5, 0, 0.5], ["Mn", "4k", 0.25, 0.25, 0.7502], ["Mn", "8l", 0.1239, 0.1241, 0.3731], ["Mn", "8l", 0.1264, 0.3757, 0.1234], ["O", "8l", 0.1107, 0.3832, 0.8884], ["O", "8l", 0.1123, 0.117, 0.6097], ["O", "8l", 0.1355, 0.1291, 0.1356], ["O", "8l", 0.1393, 0.3669, 0.359]], "relaxed_in": "r²SCAN+U (U = 1.7 eV on Mn)", "starting_structure": "a calculated one from the Materials Project"}, "values": {"filled_shells": {"Zn 3d": {"electrons_per_atom": 9.9, "centre_eV": -5.4, "lower_mark_eV": -6.4, "upper_mark_eV": -3.2}, "Mn 3d": {"electrons_per_atom": 5.0, "centre_eV": -3.41, "lower_mark_eV": -5.9, "upper_mark_eV": -0.9}, "O 2p": {"electrons_per_atom": 5.1, "centre_eV": -3.86, "lower_mark_eV": -6.1, "upper_mark_eV": -1.4}}, "shares_within_0.3_eV_of_the_valence_band_top_percent": {"O 2p": 51, "Mn 3d": 46, "the rest": 3}, "shares_within_0.3_eV_of_the_conduction_band_bottom_percent": {"Mn 3d": 57, "O 2p": 33, "the rest": 11}, "shares_of_the_highest_filled_state_percent": {"O 2p": 55, "Mn 3d": 42, "the rest": 3}, "shares_of_the_lowest_empty_state_percent": {"Mn 3d": 57, "O 2p": 29, "the rest": 14}, "other_spins_edge_below_the_valence_band_top_eV": 0.08, "other_spins_edge_above_the_conduction_band_bottom_eV": 0.0, "top_and_bottom_have_opposite_spins": true}, "ground_state": {"method": "r²SCAN+U", "program": "our DFT code", "energy_above_hull_meV_per_atom": 0, "magnetic_order": "ferrimagnetic", "kind_of_order_is_decided_in_this_method": false}, "notes_on_the_results": {"notes": ["The remaining notes are on the crystal's structure and ground state.", "The magnetic order is undecided, since the lowest states are too close to rank with confidence.", "The gap depends on the order: in r²SCAN+U and on the same k-points, another state, with opposed spins and no net moment, has a gap that is 0.22 eV wider.", "In its magnetic order, a distortion shifts atoms by up to 0.02 Å, which is averaged out in the structure that is given.", "The electrons with a U may settle in several states, and this is the lowest that a search found in this cell."]}, "run_times": {"this_property": ["Our DFT code, r²SCAN+U single point with density of states (28 atoms, 48 k-points, 567-point k-mesh for the density of states, spin-polarised): 4.8 min on 16 vCPUs (AMD EPYC)."]}}